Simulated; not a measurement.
{"property": "formation energy and charge levels of a defect in a 2D semiconductor or insulator", "host": "monolayer MoSi₂N₄ (MoSi₂N₄ type (α₁))", "formula": "MoSi2N4", "defect": "a vacancy on an outer site of N", "symbol": "v_N", "series": ["Atoms on an outer site of N, in monolayer MoSi₂N₄, with what is put in changing", "Monolayers with a vacancy on the site of an anion, with the host changing"], "method": "Plane-wave PAW DFT in our DFT code, on a free-standing monolayer that repeats only in its plane, with no symmetry and no vibrations. r²SCAN+rVV10 made 63 rough relaxations in a cell of 112 sites at one k-point, from different sites, remade bonds, random moves and net spins, and from the lowest neutral shapes among 120 relaxations in the learned potential PET-MAD and in another. r²SCAN+rVV10 relaxed the lowest few at each charge in the main cell of 252 sites at Γ, and HSE06, which has no dispersion here, relaxed the lowest few of those, and each charge's shape at the next. r²SCAN+rVV10 also tried HSE06's lowest. rev-vdW-DF2 relaxed only r²SCAN+rVV10's lowest, or failing that HSE06's. Each of these three functionals has its own lattice, which is held. Forces were brought under 0.025 eV/Å. The charges from −2 to +2 were tried. The screened hybrid is a single point on HSE06's structure. It is r²SCAN with a share of exact exchange that follows the sheet's calculated screening, from 10% at short range to 100% at long range. Spin–orbit coupling is only in the values that name it, which are single points with any moment along the normal. Each listed charge's lowest state in the main cell was tested by our DFT code's search for lower electronic states. A charged cell is corrected to a lone defect by our own form of the dielectric-slab correction (after Komsa and others, Phys. Rev. X 4, 031044), with r²SCAN+rVV10's static polarisabilities and the far atoms' potentials.", "lab_check_and_known_error": "This kind missed its lab check for levels, sites and ionisation energies, and passed it for the type of doping. The levels were measured by tunnelling in Mo and W dichalcogenides on substrates, while these sheets are free, and are themselves uncertain by 0.1 to 0.35 eV. With spin–orbit shifts added, HSE06's one-electron levels missed 21 measured depths by 0.30 eV on average (14% of the gap, against a mark of 10%), mostly by being shallower, and ordered 87% of clearly different pairs rightly. Its charge transition levels missed 12 by 0.29 eV (15%), the screened hybrid's by 0.27 (14%), and both ordered only 55% rightly. HSE06 had the measured type of doping in 24 of 26 cases, and the site, shape or spin in 10 of 14, some of them measured on thicker crystals, and two hosts' ionisation energies missed by 3% on average. Before doubtful measurements were set aside those were 25 of 29, 10 of 15 and, for three hosts, 6%. No formation energy was checked against a measurement. In r²SCAN+rVV10, and mostly in Mo and W dichalcogenides, a cell about twice as large moved formation energies and levels by 0.02 eV on average (under 1% of the mean energy or gap), though a shallow carrier's can move by 0.2. In that functional VASP repeated 49 formation energies to 0.02 eV on average (0.7% of their mean size), and 99 levels to under 0.01 eV (0.3% of the gap). In 59 cases from across this kind, a search with three times the starts found an HSE06 state that was over 0.1 eV lower (4% of a typical gap) at 10 of 195 charges, by up to 0.85 eV, though at none in a Mo or W dichalcogenide.", "definitions": "A defect counts as named while its guests stay near their sites and no other atom leaves its own by most of a bond. Other defects of the same atoms, such as swaps, weren't searched in full. Charge transition levels are thermodynamic, between the lowest shapes and spins found at each charge, and include the weakly screened energy of charging a sheet in vacuum. Of the band gaps, only the screened hybrid's and G₀W₀'s have that energy too, so a level just beyond another method's edge (a negative depth) can be inside a free sheet's gap. The screened hybrid's depths can be a few tenths of an eV too large, as its gap is mostly wider than G₀W₀'s and lacks spin–orbit coupling. A substrate or a dielectric would narrow the gap, and make donors and acceptors shallower. A carrier spreads over the cell if its mean weight on the outer half of the atoms is over 60% of that on all. A charge that is only such a carrier isn't counted, and a method that doesn't hold a charge has no value for its levels. A defect that is positive at mid-gap acts as a donor, and one that is negative as an acceptor, while a neutral one may still be a deep trap. There two charges are given where a level lies within 0.1 eV, and a neutral defect's spread carrier counts as given up. The screening length is 2π times the in-plane polarisability. One-electron levels are Kohn–Sham eigenvalues above that method's valence band, aligned by the far atoms with no charge correction. They're among the ten bands on either side of the last filled one, less those that spread over the cell. Without spin or spin–orbit coupling each holds two electrons. HSE06's solid reservoirs have r²SCAN+rVV10's cells, which are scaled to its own minimum unless they hold layers, chains or molecules. In a limit that is rich in one of the host's elements, the monolayer sets the other's, and no further compound is considered. A method in which the monolayer is unstable against its elements has no such limits. Heights count from the bent sheet, and nearest atoms are in Å from the defect's middle, with z along the normal. Moments are Hirshfeld's. A small v is a vacancy.", "notes": ["At the charge +2, r²SCAN+rVV10 didn't hold a further hole at the defect.", "In r²SCAN+rVV10 the level to the charge -2 lies well inside the conduction band, and isn't listed."], "host_values": {"lattice_constants_Å": {"HSE06": [2.883], "r²SCAN+rVV10": [2.89], "rev-vdW-DF2": [2.903]}, "bonds_in_HSE06_Å": {"Si–N": [1.73, 1.74], "Mo–N": [2.07]}, "band_gap_eV": {"HSE06": 2.28, "screened hybrid": 2.85, "r²SCAN+rVV10": 1.9, "rev-vdW-DF2": 1.77, "r²SCAN+rVV10 with spin–orbit coupling": 1.9, "G₀W₀ from r²SCAN, on HSE06's structure": 2.65}, "valence_band_from_the_vacuum_eV": {"HSE06": -5.79, "screened hybrid": -6.03, "r²SCAN+rVV10": -5.47, "rev-vdW-DF2": -5.58, "r²SCAN+rVV10 with spin–orbit coupling": -5.47}, "static_screening_length_in_r²SCAN+rVV10_Å": 49.4, "formation_energy_eV_per_formula_unit": {"HSE06": -7.01, "r²SCAN+rVV10": -7.9, "rev-vdW-DF2": -7.17}}, "formation_energy_when_neutral_eV": {"from N₂ gas": {"HSE06": 5.5, "r²SCAN+rVV10": 5.69, "rev-vdW-DF2": 5.24}}, "charge_with_the_Fermi_level_at_mid_gap": {"HSE06": "0", "screened hybrid": "0", "r²SCAN+rVV10": "0", "rev-vdW-DF2": "0"}, "charges_stable_within_the_gap": {"HSE06": [1, 0, -1], "screened hybrid": [1, 0, -1]}, "charge_transition_levels": [{"transition": "(+1/0)", "from_the_vacuum_eV": {"HSE06": -5.16, "screened hybrid": -5.17, "r²SCAN+rVV10": -5.18, "rev-vdW-DF2": -5.33, "r²SCAN+rVV10 with spin–orbit coupling": -5.18}, "above_the_valence_band_eV": {"HSE06": 0.64, "screened hybrid": 0.85, "r²SCAN+rVV10": 0.29, "rev-vdW-DF2": 0.25, "r²SCAN+rVV10 with spin–orbit coupling": 0.3}, "below_the_conduction_band_eV": {"HSE06": 1.64, "screened hybrid": 2.0, "r²SCAN+rVV10": 1.61, "rev-vdW-DF2": 1.51, "r²SCAN+rVV10 with spin–orbit coupling": 1.61}}, {"transition": "(0/-1)", "from_the_vacuum_eV": {"HSE06": -4.21, "screened hybrid": -4.1, "r²SCAN+rVV10": -4.13, "rev-vdW-DF2": -4.51, "r²SCAN+rVV10 with spin–orbit coupling": -4.13}, "above_the_valence_band_eV": {"HSE06": 1.58, "screened hybrid": 1.92, "r²SCAN+rVV10": 1.34, "rev-vdW-DF2": 1.07, "r²SCAN+rVV10 with spin–orbit coupling": 1.34}, "below_the_conduction_band_eV": {"HSE06": 0.7, "screened hybrid": 0.93, "r²SCAN+rVV10": 0.57, "rev-vdW-DF2": 0.69, "r²SCAN+rVV10 with spin–orbit coupling": 0.56}}], "agreement_of_the_methods": "HSE06, r²SCAN+rVV10 and rev-vdW-DF2 agree on the sign of the formation energy from the elements, and span 0.45 eV, or 8% of the largest. HSE06, screened hybrid, r²SCAN+rVV10 and rev-vdW-DF2 agree on its charge at mid-gap. From the vacuum, the 4 functionals' (+1/0) levels span 0.17 eV, or 7% of HSE06's gap. From the vacuum, the 4 functionals' (0/-1) levels span 0.41 eV, or 18% of HSE06's gap.", "states": [{"charge": 1, "method": "HSE06", "net_spin_μB": 0, "structure": "A site of N is empty, and around it Si–Si is 2.93 Å, against 2.88 Å in the perfect sheet.", "one_electron_levels_in_the_gap_eV": {"HSE06": ["1.77 (×2): empty, 63% on Si, 29% on N, 8% on Mo"], "r²SCAN+rVV10 with spin–orbit coupling": ["1.19 (×4): empty"]}, "charge_correction_eV": 1.13, "nearest_atoms": ["Si 1.46 0.84 2.91", "Si 0.00 -1.69 2.91", "Si -1.47 0.85 2.90", "N -1.41 0.82 1.21", "N 0.00 -1.63 1.21", "N 1.41 0.82 1.21", "N -1.43 -2.47 3.46", "N 2.86 0.00 3.46", "N 1.43 2.48 3.46", "N -1.43 2.48 3.46", "N 1.43 -2.48 3.46", "N -2.86 0.00 3.46"]}, {"charge": 0, "method": "HSE06", "net_spin_μB": 1, "structure": "A site of N is empty, and around it Si–Si is 2.68 (×2) and 3.00 Å, against 2.88 Å in the perfect sheet.", "largest_moments_μB": ["Si 0.24", "Si 0.24", "Si 0.14", "N 0.05", "N 0.05"], "one_electron_levels_in_the_gap_eV": {"HSE06": ["0.23: up, filled, 62% on Si, 31% on N, 7% on Mo", "1.98: down, empty, 63% on Si, 29% on N, 8% on Mo"], "r²SCAN+rVV10 with spin–orbit coupling": ["0.22: filled", "1.65: empty"]}, "nearest_atoms": ["Si 0.00 -1.48 2.96", "Si -1.50 0.73 2.94", "Si 1.50 0.73 2.94", "N 0.00 -1.61 1.23", "N -1.44 0.82 1.21", "N 1.44 0.82 1.21", "N -1.44 2.42 3.45", "N 1.44 2.42 3.45", "N 1.42 -2.44 3.47", "N -1.42 -2.44 3.47", "N 2.97 -0.01 3.47", "N -2.97 -0.01 3.47"]}, {"charge": -1, "method": "HSE06", "net_spin_μB": 0, "structure": "A site of N is empty, and around it Si–Si is 2.48 (×2) and 3.03 Å, against 2.88 Å in the perfect sheet. Of the host's atoms, these have drawn together: Si–Si from 2.88 to 2.48 Å (×2).", "one_electron_levels_in_the_gap_eV": {"HSE06": ["0.59: filled, 63% on Si, 31% on N, 6% on Mo"], "r²SCAN+rVV10 with spin–orbit coupling": ["0.61 (×2): filled"]}, "charge_correction_eV": 1.1, "nearest_atoms": ["Si 0.00 -1.31 3.00", "Si -1.52 0.64 2.96", "Si 1.52 0.65 2.96", "N 0.00 -1.59 1.24", "N -1.45 2.39 3.45", "N 1.45 2.39 3.45", "N -1.46 0.83 1.21", "N 1.46 0.83 1.21", "N 1.42 -2.44 3.49", "N -1.42 -2.44 3.49", "N 3.03 -0.02 3.49", "N -3.03 -0.02 3.49"]}], "lowest_neutral_shapes_of_the_search": [{"method": "r²SCAN+rVV10, roughly, in the small cell", "above_the_lowest_eV": 0.0, "net_spin_μB": 1, "structure": "A site of N is empty, and around it Si–Si is 2.60 and 2.91 (×2) Å, against 2.89 Å in the perfect sheet."}, {"method": "r²SCAN+rVV10, roughly, in the small cell", "above_the_lowest_eV": 2.01, "net_spin_μB": 1, "structure": "One Si lies 1.31 Å outwards and 0.10 Å sideways from a site of Si, with 2 N at 1.79 Å. From it, that site's other neighbours are 1 N at 3.16 Å. A site of N is empty, and around it Si–Si is 2.59 Å, against 2.89 Å in the perfect sheet. Those two sites are 1.73 Å apart."}], "run_times": ["r²SCAN+rVV10 single point in our DFT code (112 atoms): 21 s on 4 vCPUs (AMD EPYC).", "r²SCAN+rVV10 rough relaxations of the search, up to eight in turn, in our DFT code, 15 runs (111 atoms): 35 to 2,211 s each on 4 vCPUs (AMD EPYC, Intel Xeon).", "relaxations with a learned potential, and not DFT (111 atoms): 11 s on one shared H100.", "relaxations with the learned potential PET-MAD, and not DFT (111 atoms): 397 s on 16 vCPUs (AMD EPYC).", "r²SCAN+rVV10 single point in our DFT code, 5 runs (251 to 252 atoms): 46 to 85 s each on 16 vCPUs (AMD EPYC).", "r²SCAN+rVV10 relaxation in our DFT code, 6 runs (251 atoms): 60 to 341 s each on 16 vCPUs (AMD EPYC, Intel Xeon).", "HSE06 single point in our DFT code (252 atoms): 15 s on one H200.", "HSE06 relaxation in our DFT code, 5 runs (251 atoms): 14 to 27 s each on one H200.", "HSE06 relaxation in our DFT code, 2 runs (251 atoms): 20 to 25 s each on one H100.", "HSE06 search for a lower electronic state in our DFT code, 3 runs (251 atoms): 43 to 72 s each on one H200.", "r²SCAN+rVV10 search for a lower electronic state in our DFT code, 3 runs (251 atoms): 178 to 370 s each on 16 vCPUs (AMD EPYC).", "screened hybrid single point in our DFT code (252 atoms): 31 s on one H200.", "screened hybrid single point with a search for a lower electronic state in our DFT code, 3 runs (251 atoms): 53 to 116 s each on one H200.", "rev-vdW-DF2 single point in our DFT code (252 atoms): 52 s on 16 vCPUs (AMD EPYC).", "rev-vdW-DF2 relaxation with a search for a lower electronic state in our DFT code, 3 runs (251 atoms): 87 to 200 s each on 16 vCPUs (AMD EPYC).", "r²SCAN+rVV10 spin–orbit single point in our DFT code (252 atoms): 25 s on one H200.", "r²SCAN+rVV10 spin–orbit single point with a search for a lower electronic state in our DFT code, 3 runs (251 atoms): 24 to 36 s each on one H200."]}